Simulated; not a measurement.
{"material": "HfO2 with Fe on 18.8% of the cation sites and compensating vacancies on 4.69% of the O sites, stress-free", "wanted": "its permittivity, stiffness and piezoelectric constants", "series": ["HfO2 with 6 X on cation sites and 3 anion vacancies, in a cell of 32 formula units, stress-free: the element X changes", "Fluorite oxides with 6 Fe on cation sites and 3 anion vacancies, in a cell of 32 formula units, stress-free: the host changes", "HfO2 with 2n Fe on cation sites and n anion vacancies, in a cell of 32 formula units, stress-free: the number n changes"], "method": "Plane-wave PAW DFT in our DFT code, at 0 K, in a neutral periodic cell of 32 formula units, Hf26Fe6O61, with a smooth cutoff centred at 570 eV (510 in HSE06). Structures were searched with the learned potential PET-MAD, and relaxed on the forces of r²SCAN+rVV10. The cations are in one fixed quasi-random arrangement. Vacancies and guest anions are on the lowest sites that a search of each stress-free phase found. The search for the tetragonal phase leans against forms in which Hf and Zr lose their eighth bond, so such a form can lie lower. The cell's edges are relaxed and its angles held, but for the monoclinic one. The moments of Fe start high and parallel, and there is no Hubbard U. Values in r²SCAN, PBEsol, LDA and HSE06 are each relaxed again in that functional, on its own lattice. Gaps are between the last filled and the first empty level on four k-points that include Γ, after a search for lower electronic states. Optical permittivities and Born charges are by perturbation theory, on k-points that our DFT code refines. The ions' harmonic response, the stiffness and the Berry phases are by finite differences on the k-point (¼, ¼, ¼), and in HSE06 on those four points.", "definitions": "Permittivities are relative and at fixed strain, stiffnesses are at fixed field, and piezoelectric constants are the proper ones. All are those of one domain, with no part from moving walls, hopping defects or a change of phase. Axes 1, 2 and 3 are x, y and z, which lie along or near each cell's a, b and c. In the polar phase a is the long axis, and c points along the polarisation as counted from the fluorite structure. The tetragonal phase has a cell like the fluorite's, and its fourfold axis is that of its largest shift, which is usually a. d33f is along c, with the plane across it clamped. A mean is a third of the trace. The effective polar frequency is that at which one vibration with all the Born charges' strength would give the ions' part of the permittivity. The shifts are means along axis 3, for a field or a strain along it, and linearity is tested only there. Coordinations are Hoppe's effective ones.", "known_errors": ["Mean errors of r²SCAN+rVV10 against measurements at room temperature, with marks that were set beforehand: monoclinic and polar fluorites' static permittivity, 17% on 4 values (mark 25%); bulk yttria-stabilised zirconia's static permittivity, 21% on 4 values (mark 20%) and 44% on 1 change with doping, which misses; doped tetragonal and cubic films' static permittivity, 41% on 6 values (mark 25%), which misses; yttria-stabilised zirconia's optical permittivity, 9% on 1 value (mark 10%).", "For HfO2 and its alloys alone, the sizes were off by these amounts: static permittivity −31 to +145% (8 values).", "For ZrO2 and its alloys alone, the sizes were off by these amounts: static permittivity −11 to +27% (6 values); optical permittivity +9% (1 value).", "Laboratories differ by up to about half on these permittivities. Stiffnesses, piezoelectric constants, strained films and uncompensated vacancies weren't checked against measurements.", "Against denser k-meshes, in one or two doped cells, the semilocal permittivities, stiffnesses and e33 moved by 0.2% at most, and the shears' e by under 2%, but the one k-point splits tetragonal HfO2's two equal principal values by up to 6%.", "In 16 polar cells VASP, along our DFT code's patterns of shifts, differed on average by 2.9% in the ions' part of ε33, 3.7% in e33 and 0.6% in C33.", "In 3 doped hafnias, the standard deviation between two or three quasi-random arrangements was 0 to 2% in the monoclinic phase's mean static permittivity, 1 to 5% in the polar one's, 18 to 39% in the tetragonal one's and 7 to 43% in e33.", "In 5 doped zirconias, the standard deviation between two or three quasi-random arrangements was 0 to 1% in the monoclinic phase's mean static permittivity, 1 to 10% in the polar one's, 2 to 7% in the tetragonal one's and 3 to 32% in e33."], "doubts": ["Some of these results are doubtful; see the notes after them."], "phases": {"polar orthorhombic (Pca2₁)": {"mean_static_permittivity": {"r²SCAN+rVV10": 23.9, "r²SCAN": 24.1, "PBEsol": 25.8, "HSE06": 23.0}, "static_permittivity_11_22_33": {"r²SCAN+rVV10": [19.8, 24.4, 27.5], "r²SCAN": [20.1, 25.0, 27.2], "PBEsol": [21.6, 27.0, 28.9], "HSE06": [19.2, 23.6, 26.2]}, "mean_optical_permittivity": {"r²SCAN+rVV10": 5.02, "r²SCAN": 4.99, "PBEsol": 5.66, "HSE06": 4.52}, "e33_C_per_m2": {"r²SCAN+rVV10": -1.52, "r²SCAN": -1.38, "PBEsol": -1.38, "HSE06": -1.33}, "e31_C_per_m2": {"r²SCAN+rVV10": -1.63, "r²SCAN": -1.82, "PBEsol": -1.47, "HSE06": -1.83}, "e32_C_per_m2": {"r²SCAN+rVV10": -1.43, "r²SCAN": -1.39, "PBEsol": -1.38, "HSE06": -1.31}, "e15_C_per_m2": {"r²SCAN+rVV10": -0.11, "r²SCAN": -0.17, "PBEsol": -0.05, "HSE06": -0.2}, "e24_C_per_m2": {"r²SCAN+rVV10": 0.53, "r²SCAN": 0.53, "PBEsol": 0.58, "HSE06": 0.47}, "d33_pm_per_V": {"r²SCAN+rVV10": -3.0, "r²SCAN": -2.5, "PBEsol": -2.8, "HSE06": -2.5}, "d31_pm_per_V": {"r²SCAN+rVV10": -4.7, "r²SCAN": -6.1, "PBEsol": -4.2, "HSE06": -6.5}, "d32_pm_per_V": {"r²SCAN+rVV10": -1.9, "r²SCAN": -1.9, "PBEsol": -2.4, "HSE06": -1.6}, "d15_pm_per_V": {"r²SCAN+rVV10": -2.5, "r²SCAN": -4.0, "PBEsol": -1.5, "HSE06": -5.0}, "d24_pm_per_V": {"r²SCAN+rVV10": 7.2, "r²SCAN": 7.4, "PBEsol": 9.4, "HSE06": 6.3}, "d33f_pm_per_V": {"r²SCAN+rVV10": -4.52, "r²SCAN": -4.19, "PBEsol": -4.49, "HSE06": -3.99}, "C11_C22_C33_GPa": {"r²SCAN+rVV10": [292, 360, 359], "r²SCAN": [272, 352, 355], "PBEsol": [279, 332, 337], "HSE06": [261, 358, 361]}, "C23_C13_C12_GPa": {"r²SCAN+rVV10": [113, 79, 110], "r²SCAN": [110, 73, 100], "PBEsol": [108, 83, 105], "HSE06": [109, 66, 95]}, "C44_C55_C66_GPa": {"r²SCAN+rVV10": [68, 54, 98], "r²SCAN": [66, 49, 92], "PBEsol": [60, 49, 88], "HSE06": [68, 46, 91]}, "Hill_bulk_and_shear_moduli_GPa": {"r²SCAN+rVV10": [176, 86], "r²SCAN": [167, 82], "PBEsol": [168, 78], "HSE06": [164, 82]}, "gap_eV": {"r²SCAN+rVV10": 1.55, "r²SCAN": 1.57, "PBEsol": 0.56, "LDA": 0.29, "HSE06": 3.42}, "lattice_constants_A": {"r²SCAN+rVV10": [5.183, 5.0, 5.029], "r²SCAN": [5.207, 5.014, 5.045], "PBEsol": [5.189, 5.002, 5.031], "LDA": [5.133, 4.958, 4.984], "HSE06": [5.209, 5.016, 5.048]}, "no_value": {"LDA": "Its gap is under 0.3 eV, so no response was calculated."}, "what_explains_them_in_r²SCAN+rVV10": {"volume_per_cation_site_A3": 32.58, "density_g_per_cm3": 9.479, "by_element": {"Fe": {"coordination": 5.3, "bond_A": 2.021, "bader_charge_e": 1.86, "mean_born_charge_e": 3.68, "shift_against_O_pm_per_MV_per_cm": 1.22, "shift_against_O_pm_per_percent_of_strain": -1.8}, "Hf": {"coordination": 6.5, "bond_A": 2.118, "bader_charge_e": 2.72, "mean_born_charge_e": 5.19, "shift_against_O_pm_per_MV_per_cm": 0.89, "shift_against_O_pm_per_percent_of_strain": -0.85}, "O": {"coordination": 3.3, "bond_A": 2.102, "bader_charge_e": -1.34, "mean_born_charge_e": -2.58}}, "largest_shear_stress_that_the_held_shape_leaves_GPa": 2.3, "anions'_mean_polar_shift_A": 0.227, "moment_muB": 30.0, "vacancies'_and_guest_anions'_sites": [{"what": "anion vacancy", "bonded_sites": ["Fe", "Hf", "Hf", "Hf"], "nearest_dopant_A": 2.1, "nearest_vacancy_A": 5.9}, {"what": "anion vacancy", "bonded_sites": ["Fe", "Fe", "Hf"], "nearest_dopant_A": 2.0, "nearest_vacancy_A": 3.0}, {"what": "anion vacancy", "bonded_sites": ["Fe", "Fe", "Hf"], "nearest_dopant_A": 2.0, "nearest_vacancy_A": 3.0}], "effective_polar_frequency_per_cm": 286, "ions'_part_of_the_permittivity_33": {"linear": 22.4, "between fields of ±1 MV/cm": 22.5}, "with_the_ions_clamped": {"e33_C_per_m2": 0.54, "C33_GPa": 438}, "ions'_part_of_e33_C_per_m2": {"linear": -2.06, "between strains of ±0.5%": -2.06}}}, "tetragonal (P4₂/nmc)": {"mean_static_permittivity": {"r²SCAN+rVV10": 29.0, "r²SCAN": 39.9, "PBEsol": 34.8, "HSE06": 27.8}, "static_permittivity's_principal_values": {"r²SCAN+rVV10": [22.4, 29.3, 35.3], "r²SCAN": [22.6, 31.9, 65.2], "PBEsol": [23.7, 29.9, 50.9], "HSE06": [21.1, 25.5, 36.8]}, "mean_optical_permittivity": {"r²SCAN+rVV10": 5.0, "r²SCAN": 4.97, "PBEsol": 5.62, "HSE06": 4.52}, "Hill_bulk_and_shear_moduli_GPa": {"r²SCAN+rVV10": [205, 83]}, "gap_eV": {"r²SCAN+rVV10": 1.58, "r²SCAN": 1.55, "PBEsol": 0.54, "LDA": 0.24, "HSE06": 3.49}, "lattice_constants_A": {"r²SCAN+rVV10": [5.112, 5.023, 5.054], "r²SCAN": [5.136, 5.03, 5.073], "PBEsol": [5.113, 5.022, 5.057], "LDA": [5.065, 4.983, 5.011], "HSE06": [5.136, 5.03, 5.075]}, "share_of_Hf_and_Zr_with_eight_bonds_of_those_that_vacancies_allow": {"r²SCAN+rVV10": 0.43, "r²SCAN": 0.37, "PBEsol": 0.43, "LDA": 0.43, "HSE06": 0.37}, "no_value": {"LDA": "Its gap is under 0.3 eV, so no response was calculated."}, "what_explains_them_in_r²SCAN+rVV10": {"volume_per_cation_site_A3": 32.45, "density_g_per_cm3": 9.518, "by_element": {"Fe": {"coordination": 4.8, "bond_A": 1.979, "bader_charge_e": 1.85, "mean_born_charge_e": 3.55, "shift_against_O_pm_per_MV_per_cm": 1.12}, "Hf": {"coordination": 6.7, "bond_A": 2.129, "bader_charge_e": 2.73, "mean_born_charge_e": 5.24, "shift_against_O_pm_per_MV_per_cm": 1.16}, "O": {"coordination": 3.3, "bond_A": 2.102, "bader_charge_e": -1.34, "mean_born_charge_e": -2.58}}, "largest_shear_stress_that_the_held_shape_leaves_GPa": 0.4, "anions'_mean_tetragonal_shift_along_a_b_c_A": [0.27, 0.0, 0.0], "moment_muB": 30.0, "vacancies'_and_guest_anions'_sites": [{"what": "anion vacancy", "bonded_sites": ["Fe", "Fe", "Fe", "Hf"], "nearest_dopant_A": 2.0, "nearest_vacancy_A": 3.2}, {"what": "anion vacancy", "bonded_sites": ["Fe", "Hf", "Hf", "Hf"], "nearest_dopant_A": 2.4, "nearest_vacancy_A": 5.7}, {"what": "anion vacancy", "bonded_sites": ["Fe", "Hf", "Hf", "Hf"], "nearest_dopant_A": 2.0, "nearest_vacancy_A": 3.2}], "effective_polar_frequency_per_cm": 254, "ions'_part_of_the_permittivity_33": {"linear": 25.9, "between fields of ±1 MV/cm": 27.5}}}, "monoclinic (P2₁/c)": {"mean_static_permittivity": {"r²SCAN+rVV10": 18.0, "r²SCAN": 18.2, "PBEsol": 19.4, "HSE06": 17.3}, "static_permittivity's_principal_values": {"r²SCAN+rVV10": [15.6, 19.0, 19.3], "r²SCAN": [15.9, 19.3, 19.6], "PBEsol": [16.6, 20.4, 21.1], "HSE06": [15.3, 18.1, 18.4]}, "mean_optical_permittivity": {"r²SCAN+rVV10": 4.82, "r²SCAN": 4.78, "PBEsol": 5.41, "HSE06": 4.35}, "Hill_bulk_and_shear_moduli_GPa": {"r²SCAN+rVV10": [188, 86]}, "gap_eV": {"r²SCAN+rVV10": 1.41, "r²SCAN": 1.43, "PBEsol": 0.4, "LDA": 0.11, "HSE06": 3.34}, "lattice_constants_A": {"r²SCAN+rVV10": [5.259, 5.092, 5.112], "r²SCAN": [5.282, 5.111, 5.122], "PBEsol": [5.265, 5.095, 5.118], "LDA": [5.211, 5.046, 5.076], "HSE06": [5.284, 5.12, 5.121]}, "no_value": {"LDA": "Its gap is under 0.3 eV, so no response was calculated."}, "what_explains_them_in_r²SCAN+rVV10": {"angles_deg": [90.0, 90.0, 99.5], "volume_per_cation_site_A3": 33.76, "density_g_per_cm3": 9.148, "by_element": {"Fe": {"coordination": 5.1, "bond_A": 2.0, "bader_charge_e": 1.86, "mean_born_charge_e": 3.59, "shift_against_O_pm_per_MV_per_cm": 0.68}, "Hf": {"coordination": 6.5, "bond_A": 2.114, "bader_charge_e": 2.71, "mean_born_charge_e": 5.14, "shift_against_O_pm_per_MV_per_cm": 0.52}, "O": {"coordination": 3.3, "bond_A": 2.095, "bader_charge_e": -1.34, "mean_born_charge_e": -2.54}}, "largest_shear_stress_that_the_held_shape_leaves_GPa": 0.8, "moment_muB": 30.0, "vacancies'_and_guest_anions'_sites": [{"what": "anion vacancy", "bonded_sites": ["Fe", "Fe", "Hf"], "nearest_dopant_A": 2.0, "nearest_vacancy_A": 2.8}, {"what": "anion vacancy", "bonded_sites": ["Fe", "Fe", "Hf"], "nearest_dopant_A": 2.1, "nearest_vacancy_A": 2.8}, {"what": "anion vacancy", "bonded_sites": ["Fe", "Hf", "Hf"], "nearest_dopant_A": 2.1, "nearest_vacancy_A": 5.5}], "effective_polar_frequency_per_cm": 337, "ions'_part_of_the_permittivity_33": {"linear": 14.0, "between fields of ±1 MV/cm": 14.0}}}}, "changes": {"from": "HfO2, stress-free", "the polar phase's mean static permittivity": {"r²SCAN+rVV10": 3.0, "r²SCAN": 2.5, "PBEsol": 3.5, "HSE06": 2.2, "methods_agree_on_the_sign": "yes"}, "the polar phase's e33, in C/m²": {"r²SCAN+rVV10": -0.12, "r²SCAN": -0.11, "PBEsol": -0.04, "HSE06": -0.03, "methods_agree_on_the_sign": "yes"}, "the polar phase's d33 with its plane clamped, in pm/V": {"r²SCAN+rVV10": -1.1, "r²SCAN": -1.09, "PBEsol": -1.07, "HSE06": -0.88, "methods_agree_on_the_sign": "yes"}, "the tetragonal phase's mean static permittivity": {"r²SCAN+rVV10": -50.6, "r²SCAN": -82.2, "PBEsol": -50.6, "HSE06": -53.5, "methods_agree_on_the_sign": "yes"}, "the monoclinic phase's mean static permittivity": {"r²SCAN+rVV10": 0.7, "r²SCAN": 0.6, "PBEsol": 1.2, "HSE06": 0.3, "methods_agree_on_the_sign": "yes"}}, "r²SCAN+rVV10_structure_of_the_polar_phase": {"cell_A": [[10.366, 0.0, 0.0], [0.0, 10.0, 0.0], [0.0, 0.0, 10.058]], "fractional_positions": {"Fe": "0.9925 0.0168 0.9760; 0.7638 0.4966 0.7387; 0.5175 0.7814 0.7512; 0.4663 0.4693 0.4901; 0.5185 0.2517 0.2618; 0.2572 0.4927 0.7381", "Hf": "0.9887 0.0000 0.4962; 0.0186 0.7591 0.7574; 0.0320 0.7503 0.2576; 0.9752 0.4897 0.0008; 0.9825 0.4916 0.5050; 0.0124 0.2667 0.7537; 0.0162 0.2578 0.2508; 0.7662 0.9897 0.7484; 0.7538 0.0106 0.2404; 0.7224 0.7326 0.9722; 0.7566 0.7663 0.4819; 0.7594 0.4853 0.2612; 0.7345 0.2535 0.0021; 0.7285 0.2635 0.5115; 0.4870 0.9912 0.0032; 0.4870 0.9927 0.4977; 0.5187 0.7520 0.2506; 0.4842 0.4740 0.0213; 0.5125 0.2660 0.7535; 0.2686 0.9916 0.7563; 0.2681 0.9918 0.2514; 0.2340 0.7570 0.0029; 0.2437 0.7557 0.5132; 0.2661 0.4845 0.2536; 0.2336 0.2618 0.9961; 0.2339 0.2558 0.5062", "O": "0.8641 0.8554 0.8829; 0.8954 0.8553 0.6166; 0.8698 0.8567 0.3396; 0.9069 0.6032 0.8332; 0.8078 0.5959 0.5741; 0.9269 0.5942 0.3327; 0.8130 0.5979 0.0872; 0.8600 0.3567 0.8759; 0.8809 0.3594 0.6274; 0.8645 0.3539 0.3795; 0.8791 0.3540 0.1277; 0.9349 0.0886 0.8087; 0.8132 0.0842 0.5669; 0.9276 0.0929 0.3205; 0.8328 0.0757 0.0658; 0.6157 0.8969 0.8685; 0.6391 0.8647 0.6176; 0.6198 0.8966 0.3692; 0.6597 0.8681 0.1189; 0.6317 0.6402 0.8110; 0.6738 0.6515 0.3384; 0.5617 0.6491 0.0728; 0.6052 0.3771 0.8961; 0.6319 0.3965 0.6415; 0.6113 0.3942 0.3904; 0.6307 0.3842 0.1387; 0.6840 0.1535 0.8265; 0.5695 0.1515 0.5863; 0.6782 0.1640 0.3351; 0.5892 0.1330 0.0981; 0.3702 0.8472 0.8761; 0.3934 0.8584 0.6297; 0.3694 0.8503 0.3779; 0.3906 0.8562 0.1271; 0.3505 0.5976 0.5929; 0.4308 0.5860 0.3244; 0.3163 0.5882 0.0755; 0.3621 0.3927 0.8715; 0.3778 0.3457 0.6244; 0.3612 0.3509 0.3769; 0.3819 0.3403 0.1304; 0.4303 0.0991 0.8356; 0.3155 0.0841 0.5723; 0.4321 0.0920 0.3252; 0.3165 0.0869 0.0687; 0.1180 0.8965 0.8817; 0.1408 0.8917 0.6327; 0.1218 0.8906 0.3843; 0.1337 0.8865 0.1345; 0.1859 0.6531 0.8232; 0.0731 0.6555 0.5796; 0.1835 0.6517 0.3350; 0.0616 0.6601 0.0745; 0.1067 0.3945 0.8804; 0.1328 0.3979 0.6290; 0.1135 0.3930 0.3787; 0.1312 0.3951 0.1269; 0.1848 0.1649 0.8169; 0.0633 0.1640 0.5719; 0.1787 0.1555 0.3240; 0.0701 0.1618 0.0667"}}, "notes_on_the_results": {"doubts": ["In PBEsol the polar phase's gap is under 0.6 eV, where a functional's error in the gap can weigh heavily on the responses.", "In every method the tetragonal cell has distorted with the cell's own period, and only 37 to 43% of the Hf and Zr that could have eight bonds keep them. That can halve its permittivity.", "In PBEsol the tetragonal phase's gap is under 0.6 eV, where a functional's error in the gap can weigh heavily on the responses.", "In PBEsol the monoclinic phase's gap is under 0.6 eV, where a functional's error in the gap can weigh heavily on the responses.", "In the monoclinic phase our DFT code warned of lower_energy_magnetic_state."]}, "run_times": ["one phase's search with PET-MAD, and its r²SCAN+rVV10 relaxations in our DFT code, 6 runs (93 atoms): 1,293 to 7,682 s each on 8 vCPUs (AMD EPYC).", "r²SCAN+rVV10 relaxations and responses to fields and strains, for 3 phases, in our DFT code (93 atoms): 501 s on one H200.", "the phases relaxed again in r²SCAN, in our DFT code, with steps from PET-MAD (93 atoms): 1,058 s on 8 vCPUs (AMD EPYC).", "r²SCAN relaxations and responses to fields and strains, for 3 phases, in our DFT code (93 atoms): 331 s on one H200.", "the phases relaxed again in PBEsol, in our DFT code, with steps from PET-MAD (93 atoms): 566 s on 8 vCPUs (AMD EPYC).", "PBEsol relaxations and responses to fields and strains, for 3 phases, in our DFT code (93 atoms): 227 s on one H200.", "the phases relaxed again in LDA, in our DFT code, with steps from PET-MAD (93 atoms): 679 s on 8 vCPUs (AMD EPYC).", "LDA relaxations and responses to fields and strains, for 3 phases, in our DFT code (93 atoms): 37 s on one H200.", "HSE06 relaxations and responses to fields and strains, for 3 phases, in our DFT code (93 atoms): 1,078 s on one H200."]}